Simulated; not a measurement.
{"formula": "CoFeO(PO4)", "space_group": "Pnma", "property": "a calculation that gave no result", "of": {"calculation": "magnetocrystalline anisotropy", "settings": {"functional": "r2SCAN", "self-consistent": false}}, "method": {"name": "magnetocrystalline anisotropy, for the crystal as relaxed in r²SCAN+U (U = 2.3 eV on Co and 2.5 eV on Fe)", "program": "dft"}, "notes": ["The remaining notes are on the crystal's structure and ground state.", "In our tests on oxides, the gap in r²SCAN with a U missed measured ones by 0.5 eV on average, and was about as often too wide as too narrow.", "r²SCAN+U can choose the wrong magnetic order, or give one to a crystal that really has none."], "structure": {"cell": {"a": 7.251, "b": 6.474, "c": 7.474}, "sites": [["Co", "4a", 0, 0, 0], ["Fe", "4c", 0.1486, 0.25, 0.2879], ["P", "4c", 0.3751, 0.25, 0.8625], ["O", "4c", 0.0489, 0.25, 0.5248], ["O", "4c", 0.201, 0.25, 0.9821], ["O", "4c", 0.4002, 0.25, 0.3527], ["O", "8d", 0.1299, 0.5587, 0.2398]], "relaxed_in": "r²SCAN+U (U = 2.3 eV on Co and 2.5 eV on Fe)", "starting_structure": "a measured one from the Crystallography Open Database"}, "ground_state": {"method": "r²SCAN+U", "program": "dft", "energy_above_hull_meV_per_atom": 0, "magnetic_order": "antiferromagnetic"}, "notes_on_the_results": {"notes": ["The anisotropy is not settled, since the spins' response to spin–orbit coupling comes out unstable. An unstable response may be the method's fault, or the calculated collinear order may be no minimum."]}, "run_times": {"this_calculation": ["r²SCAN single point with force-theorem magnetic anisotropy, stopped by an error, 3 runs (32 atoms, 36 k-points, spin-polarised): 55 s to 2.6 min each on 16 vCPUs (AMD EPYC), summing to 4.7 min."]}}